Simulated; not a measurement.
{"formula": "Ba2CaCuSb2F14", "space_group": "C2/c", "property": "effective masses", "method": {"name": "r²SCAN without spin–orbit coupling or phonons, as the bare bands' conductivity masses, averaged over each edge's carriers at 300 K", "program": "The DFT code and BoltzTraP2 26.3.1"}, "notes": ["A carrier's mass is the harmonic mean over directions.", "The distance to the next band is the least at one k-point, among the states within 0.1 eV of the edge.", "A density-of-states mass is that of one band with both spins which would hold as many carriers.", "The moments are held in their order, which a real crystal may have lost at 300 K. Another order, even of nearly the same energy, can halve or double a heavy mass.", "Values are capped at 50 mₑ. A heavier mass is only rough, and the interpolation's noise can make it far too light.", "Coordinates of k are in the reciprocal axes of the conventional cell.", "The remaining notes are on the crystal's structure and ground state.", "r²SCAN can choose the wrong magnetic order, or give one to a crystal that really has none."], "caution": "Some of these results are doubtful; see the notes after them.", "structure": {"cell": {"a": 14.301, "b": 5.304, "c": 16.402, "beta": 93.95}, "sites": [["Ba", "8f", 0.1699, 0.4184, 0.1214], ["Ca", "4e", 0, 0.9442, 0.25], ["Cu", "4a", 0, 0, 0], ["Sb", "8f", 0.1249, 0.4517, 0.3754], ["F", "8f", 0.0063, 0.3976, 0.6666], ["F", "8f", 0.0236, 0.0967, 0.1133], ["F", "8f", 0.0697, 0.2938, 0.5192], ["F", "8f", 0.1188, 0.2336, 0.2618], ["F", "8f", 0.1562, 0.2396, 0.954], ["F", "8f", 0.1552, 0.2786, 0.7938], ["F", "8f", 0.2268, 0.0828, 0.6267]], "relaxed_in": "r²SCAN", "starting_structure": "a calculated one from the Materials Project"}, "values": {"electron_mass_mₑ": "over 50", "electron_masses_by_direction_mₑ": {"along c": "over 50", "normal to the bc plane": "over 50", "along b": "over 50"}, "electron_density_of_states_mass_mₑ": 19, "effective_density_of_conduction_states_at_300_K_per_cm3": 2.1e+21, "conduction_bottom_at": "zone-boundary point k = (0.5, 0.5, 0)", "distance_to_the_next_conduction_band_of_its_spin_eV": 0.0, "distance_to_the_conduction_bottom_of_the_other_spin_eV": 2.92, "hole_mass_mₑ": 7.5, "hole_masses_by_direction_mₑ": {"along b": 3.6, "at 2° from a": 9.7, "at 2° from the normal to the ab plane": "over 50"}, "hole_density_of_states_mass_mₑ": 6.6, "effective_density_of_valence_states_at_300_K_per_cm3": 4.3e+20, "valence_top_at": "zone-boundary point k = (0.5, 0.5, −0.5)", "distance_to_the_next_valence_band_of_its_spin_eV": 0.0, "distance_to_the_valence_top_of_the_other_spin_eV": 0.01}, "ground_state": {"method": "r²SCAN", "program": "dft", "energy_above_hull_meV_per_atom": 68, "magnetic_order": "ferromagnetic", "kind_of_order_is_decided_in_this_method": false}, "notes_on_the_results": {"notes": ["Electrons, whose edge lies at the zone-boundary point k = (0.5, 0.5, 0): 52 mₑ along c, 2700 normal to the bc plane and 4500 along b, with a harmonic mean of 150. Their density-of-states mass, that of one band with both spins which would hold as many carriers as all their valleys do, is 18.9 mₑ. At the edge's own wavevector, the next band of its spin lies 0.02 eV higher. Among the states within 0.1 eV of the edge, that vertical distance falls to zero. The other spin's edge lies about 2.92 eV higher.", "The valence band comes within 0.02 eV of its top at the zone-boundary point k = (0.5, 0.5, 0) too.", "Holes, whose edge lies at the zone-boundary point k = (0.5, 0.5, −0.5): 3.58 mₑ along b, 9.69 at 2° from a and 51 at 2° from the normal to the ab plane, with a harmonic mean of 7.45. Their band comes within 0.02 eV of that edge at the zone-boundary point k = (0.5, 0.5, 0), where the gap counts as direct. Their density-of-states mass, that of one band with both spins which would hold as many carriers as all their valleys do, is 6.62 mₑ. At the edge's own wavevector, the next band of its spin lies 0.07 eV lower. Among the states within 0.1 eV of the edge, that vertical distance falls to zero. The other spin's edge lies about 0.01 eV lower.", "The gap of these bands, 2.09 eV, is well under HSE06's, 4.18, but HSE06 can overstate the gaps of such compounds, so either may be the nearer.", "The remaining notes are on the crystal's structure and ground state.", "The crystal's relaxation moved far from the starting structure.", "The magnetic order is undecided, since the lowest states are too close to rank with confidence.", "Without a U, the gap in r²SCAN of a compound with moments on an open d shell can be several times too narrow."], "on_the_method": {"known_error": "We have no test on magnets or on bands as narrow as its electrons' and holes', whose masses depend strongly on the functional, and whose real carriers often hop as small polarons."}}, "run_times": {"this_property": ["r²SCAN single point with band energies, 8 runs (40 atoms, 80 k-points, spin-polarised): from 29 s (bands at 1 k-point) to 6.9 min (bands at 182 k-points) on 16 vCPUs, summing to 30 min.", "BoltzTraP2, band interpolation and Boltzmann transport (40 atoms, 12 bands, 202 irreducible k-points): 4 s on 4 vCPUs (Intel Xeon).", "Together these used 8.1 vCPU-hours."]}}